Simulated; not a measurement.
{"formula": "Sc4Pd3Al", "space_group": "P4/mmm", "property": "relaxed structure and formation energy", "method": {"name": "r²SCAN", "program": "dft", "known_error": "On alloys and other crystals with few anions or none in our tests, it missed measured formation enthalpies by 0.05 eV per atom and volumes by 1.5% on average. Its competing phases and elements may have used any of our builds. Put on one zero, their energies agreed within 0.13 meV per atom in nine of ten, but about one magnetic run in fifty ended in another state."}, "notes": ["A learned potential took the relaxation's first steps, and DFT finished it. No distortion of lower symmetry was looked for, except any that an order of spins or orbitals brings, so the crystal may be unstable against one.", "The hull is built from a list of measured and predicted phases of these elements, in the same method. Most of those were relaxed by a learned potential and then loosely by DFT, which in a few left the potential's cell as it was.", "In our tests the cohesive energies of 22 transition metals missed by 0.4 eV per atom on average, and a compound carries its elements' errors in proportion.", "The states at the Fermi level are averaged over about 0.1 eV.", "A label such as Sc1 counts that element's sites, in the structure's order.", "The formation energy is relative to hcp Sc (ferromagnetic in r²SCAN, unlike the real metal; the moments lower that metal by about 40 meV per Sc atom), fcc Pd (ferromagnetic in r²SCAN, unlike the real metal; the moments lower that metal by about 10 meV per Pd atom) and fcc Al.", "Our list of phases has no other structure of this formula, so none was compared."], "structure": {"cell": {"a": 3.316, "c": 13.31}, "sites": [["Sc", "2g", 0, 0, 0.1226], ["Sc", "2g", 0, 0, 0.3664], ["Pd", "1c", 0.5, 0.5, 0], ["Pd", "2h", 0.5, 0.5, 0.2496], ["Al", "1d", 0.5, 0.5, 0.5]], "relaxed_in": "r²SCAN", "before_relaxation": {"source": "a calculated one from the Alexandria database", "space_group": "P4/mmm", "cell": {"a": 3.291, "c": 13.644}, "sites": [["Sc", "2g", 0, 0, 0.1233], ["Sc", "2g", 0, 0, 0.3683], ["Pd", "1c", 0.5, 0.5, 0], ["Pd", "2h", 0.5, 0.5, 0.2487], ["Al", "1d", 0.5, 0.5, 0.5]]}}, "values": {"formation_energy_eV_per_atom": -0.8, "energy_above_hull_meV_per_atom": 15, "cohesive_energy_eV_per_atom": 4.8, "band_gap_eV": 0.0, "states_at_fermi_level_per_eV_per_atom": 0.61, "unenhanced_sommerfeld_coefficient_mJ_per_K2_per_mol_of_atoms": 1.43, "density_g_per_cm3": 5.97, "volume_Å3_per_atom": 18.29, "magnetic_order": "none", "dimensions_of_bonding": 3, "is_polar": false, "nearest_neighbours_Å": {"Sc–Pd": 2.81, "Sc–Al": 2.94}, "neighbours": {"Sc1": "8 Pd (4 at 2.86 and 4 at 2.89 Å) and 6 Sc (1 at 3.24, 1 at 3.26 and 4 at 3.32 Å)", "Sc2": "4 Pd at 2.81 Å, 4 Al at 2.94 Å and 6 Sc (1 at 3.24, 4 at 3.32 and 1 at 3.56 Å)", "Pd1": "8 Sc at 2.86 Å and 6 Pd at 3.32 Å", "Pd2": "8 Sc (4 at 2.81 and 4 at 2.89 Å), 5 Pd at 3.32 Å and 1 Al at 3.33 Å", "Al": "8 Sc at 2.94 Å, 4 Al at 3.32 Å and 2 Pd at 3.33 Å"}, "lowest_mixture_of_other_formulas": [{"formula": "ScPd", "space_group": "Pm-3m", "share_of_atoms": 0.357, "formation_energy_eV_per_atom": -0.908, "structure_is_from": "the Materials Project"}, {"formula": "Sc2Pd", "space_group": "Fd-3m", "share_of_atoms": 0.321, "formation_energy_eV_per_atom": -0.662, "structure_is_from": "the Materials Project"}, {"formula": "Sc6Pd5Al7", "space_group": "P6_3/mcm", "share_of_atoms": 0.321, "formation_energy_eV_per_atom": -0.864, "structure_is_by_analogy": true}], "energy_above_that_mixture_meV_per_atom": 15}, "notes_on_the_results": {"notes": ["The relaxed crystal is itself among the listed phases, one from Alexandria.", "No lower state came from starting with parallel or opposed spins."]}, "run_times": {"relaxation_and_ground_state": ["The learned potential PET-MAD, first guess at the structure, which DFT may not use (8 atoms): 10 s on 4 vCPUs (Intel Xeon).", "r²SCAN single point, 11 runs: from 9 s (8 atoms, 256 k-points, light settings) to 26 s (16 atoms, 128 k-points, spin-polarised, light settings) on 4 vCPUs (AMD EPYC), summing to 3.1 min.", "r²SCAN relaxation (8 atoms, 256 k-points, 5 steps): 20 s on 4 vCPUs (AMD EPYC).", "r²SCAN relaxation (8 atoms, 676 k-points, 4 steps): 12 s on 16 vCPUs (AMD EPYC).", "r²SCAN single point with band energies (8 atoms, 288 k-points, bands at 169 k-points): 23 s on 4 vCPUs (AMD EPYC).", "Together these used 19 vCPU-minutes."]}}